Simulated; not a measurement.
{"formula": "PbO", "space_group": "Pbcm", "property": "Seebeck coefficient against doping and temperature", "of": {"carriers": "holes"}, "method": {"name": "Boltzmann equation at a constant relaxation time, on r²SCAN's bands with spin–orbit coupling and without rVV10", "program": "The DFT code and BoltzTraP2 26.3.1"}, "notes": ["BoltzTraP2 interpolated the bands from 397 k-points that symmetry leaves distinct, and misses further points near the edges by about 2 meV.", "Each mass is that of one parabolic band with as many holes and the same conductivity or Seebeck coefficient.", "The values without an axis are for grains of all orientations side by side.", "While one sign of carrier conducts, the coefficient depends on how the relaxation time changes with energy, and not on its length. The second set of values has scattering in proportion to the density of states, which in doped crystals missed measurements by more, nearly always falling short, and sometimes had the wrong sign.", "Doping only moves the Fermi level in the static crystal's bands, which is crude at 10²¹ per cm³. Phonon drag and polarons are left out, and whether the crystal can be so doped or so heated isn't calculated.", "The remaining notes are on the crystal's structure and ground state.", "The crystal's relaxation began in space group Pca2_1 with 8 atoms in the primitive cell, and ended within 0.03 Å of the higher symmetry of space group Pbcm.", "The gap in r²SCAN+rVV10 is typically 20 to 30% too narrow, by our tests.", "With spin–orbit coupling a gap in r²SCAN+rVV10 is usually too narrow, so it needn't be nearer the real one than the gap without."], "caution": "Some of these results are doubtful; see the notes after them.", "values": {"net_doping_per_cm3": [1e+18, 1e+19, 1e+20, 1e+21], "seebeck_coefficient_microvolt_per_K": {"300 K": [753, 555, 357, 164], "600 K": [823, 624, 426, 229], "900 K": [858, 660, 462, 264]}, "seebeck_coefficient_with_scattering_by_density_of_states_microvolt_per_K": {"300 K": [717, 519, 322, 137], "600 K": [793, 595, 397, 203], "900 K": [834, 636, 438, 241]}, "seebeck_coefficient_by_axis_microvolt_per_K": {"a": {"300 K": [733, 535, 337, 142], "600 K": [797, 599, 401, 205], "900 K": [836, 637, 439, 242]}, "b": {"300 K": [749, 551, 353, 161], "600 K": [811, 613, 414, 216], "900 K": [837, 639, 440, 241]}, "c": {"300 K": [813, 614, 416, 210], "600 K": [871, 672, 474, 271], "900 K": [898, 700, 501, 300]}}, "conductivity_over_relaxation_time_1e18_per_ohm_m_s": {"300 K": [0.0071, 0.071, 0.72, 7.8], "600 K": [0.0077, 0.078, 0.78, 7.9], "900 K": [0.0077, 0.077, 0.77, 7.7]}, "conductivity_over_relaxation_time_by_axis_1e18_per_ohm_m_s": {"a": {"300 K": [0.011, 0.11, 1.1, 11], "600 K": [0.0097, 0.097, 0.97, 9.3], "900 K": [0.0086, 0.086, 0.86, 8.3]}, "b": {"300 K": [0.0066, 0.066, 0.67, 7.1], "600 K": [0.0069, 0.069, 0.69, 6.9], "900 K": [0.0063, 0.063, 0.63, 6.2]}, "c": {"300 K": [0.0039, 0.04, 0.41, 5.5], "600 K": [0.0067, 0.067, 0.68, 7.5], "900 K": [0.0082, 0.082, 0.83, 8.7]}}, "fermi_level_below_the_valence_band_top_eV": {"300 K": [-0.16, -0.1, -0.04, 0.04], "600 K": [-0.37, -0.25, -0.13, 0.0], "900 K": [-0.6, -0.42, -0.24, -0.05]}, "conductivity_mass_in_electron_masses": {"300 K": [4.0, 4.0, 3.9, 3.6], "600 K": [3.6, 3.6, 3.6, 3.6], "900 K": [3.6, 3.6, 3.6, 3.6]}, "seebeck_mass_in_electron_masses": {"300 K": [7.5, 7.5, 7.4, 6.9], "600 K": [6.4, 6.4, 6.4, 6.2], "900 K": [5.6, 5.6, 5.6, 5.4]}, "highest_power_factor_over_relaxation_time_1e10_W_per_m_K2_s": {"300 K": 21, "600 K": 41, "900 K": 54}, "doping_at_that_power_factor_per_cm3": {"300 K": 1e+21, "600 K": 1e+21, "900 K": 1e+21}, "seebeck_coefficient_at_that_power_factor_microvolt_per_K": {"300 K": 164, "600 K": 229, "900 K": 264}, "gap_of_these_bands_eV": 2.35}, "structure": {"cell": {"a": 5.93, "b": 5.508, "c": 4.706}, "sites": [["Pb", "4d", 0.2298, 0.0109, 0.25], ["O", "4d", 0.1329, 0.407, 0.25]], "relaxed_in": "r²SCAN+rVV10", "starting_structure": "a calculated one from the Materials Project"}, "ground_state": {"method": "r²SCAN+rVV10", "program": "dft", "energy_above_hull_meV_per_atom": 0, "magnetic_order": "none"}, "notes_on_the_results": {"notes": ["The bands have a gap of 2.35 eV, against a gap of 2.46 eV without spin–orbit coupling.", "Within 0.3 eV of their top, the valence bands have maxima at Γ (one valley), at the zone-boundary point k = (0.5, 0, 0) (one valley, 0.03 eV lower) and at a point near k = (0, 0.33, 0) (2 valleys, 0.16 eV lower). Here k is in the reciprocal axes of the conventional cell. Valleys with a barrier of under 15 meV between them count as one.", "The highest power factor is sought among the dopings of 10¹⁷ to 10²¹ per cm³ that give the coefficient the carriers' own sign, and leave the Fermi level within 0.5 eV of the gap. At 300, 600 and 900 K it is still rising at one of those limits."], "on_the_method": {"known_error": "In our only tests with gaps over 1 eV in r²SCAN, on three oxides and TiCoSb, whose gaps reach 2.2 eV, it fell short of all 14 measured coefficients, typically by a third."}}, "run_times": {"this_property": ["r²SCAN single point, 2 runs (8 atoms): 5 s (72 k-points) and 8 s (240 k-points) on 4 vCPUs (AMD EPYC 9R45).", "r²SCAN single point with band energies, 3 runs (8 atoms, 72 k-points): from 6 s (bands at 15 k-points) to 11 s (bands at 91 k-points) on 4 vCPUs, summing to 27 s.", "r²SCAN single point with band energies (8 atoms, 72 k-points, bands at 49 k-points): 4 s on 16 vCPUs (AMD EPYC).", "r²SCAN+SOC single point with band energies, 4 runs (8 atoms, 72 k-points): from 10 s (bands at 54 k-points) to 31 s (bands at 244 k-points) on 16 vCPUs (AMD EPYC), summing to 74 s.", "BoltzTraP2, band interpolation and Boltzmann transport (8 atoms, 10 bands, 397 irreducible k-points): 15 s on 4 vCPUs (AMD EPYC).", "BoltzTraP2, band interpolation and search for valleys (8 atoms, 10 bands, 397 irreducible k-points): 13 s on 4 vCPUs (AMD EPYC).", "Together these used 25 vCPU-minutes."]}}